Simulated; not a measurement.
{"formula": "YWN3", "space_group": "P2_1/m", "property": "point defect", "of": {"defect": "C on N's site", "site": ["N", "2e", 0.6324, 0.25, 0.0904]}, "method": {"name": "HSE06 supercell at one k-point, with the atoms held where r²SCAN left them after a search in PBEsol, and corrected for its size", "program": "VASP 6.6.1, with our DFT code for the band gap and the permittivities, and pydefect 0.10.1 for the correction"}, "notes": ["VASP then ran HSE06 on four of the defect's structures and on the perfect cell, with the atoms held. Those are the states that were stable in r²SCAN or might become so, and the hybrid hasn't tested any other charge. The valence-band top is the perfect cell's highest level, moved by r²SCAN's step from its k-point to the true top, and the gap of 2.4 eV is HSE06's by our DFT code. These values leave out spin–orbit coupling, which hardly changes the ground state's gap.", "Only the nearest neighbours are listed, so longer bonds may be left out.", "The remaining notes are on the crystal's structure and ground state.", "The gap in r²SCAN is typically 20 to 30% too narrow, by our tests."], "caution": "Some of these results are doubtful; see the notes after them.", "values": {"host_band_gap_eV": 2.39, "stable_charges": null, "transition_levels": [{"charges": "+3/+2", "above_valence_band_eV": null, "below_conduction_band_eV": null}, {"charges": "+2/-1", "above_valence_band_eV": null, "below_conduction_band_eV": null}]}, "structure": {"cell": {"a": 5.714, "b": 3.633, "c": 7.924, "beta": 108.28}, "sites": [["Y", "2e", 0.2015, 0.25, 0.3998], ["W", "2e", 0.3847, 0.25, 0.8197], ["N", "2e", 0.0728, 0.25, 0.6539], ["N", "2e", 0.5612, 0.25, 0.6637], ["N", "2e", 0.6324, 0.25, 0.0904]], "relaxed_in": "r²SCAN", "starting_structure": "a calculated one from the Materials Project"}, "ground_state": {"method": "r²SCAN", "program": "our DFT code", "energy_above_hull_meV_per_atom": 36, "magnetic_order": "none"}, "notes_on_the_results": {"notes": ["Charges from +3 to −1 were calculated, in a supercell of 80 atoms whose images lie 10.9 Å apart. There, at one mean-value k-point, away from Γ, VASP relaxed 18 defect structures with PBEsol, and then, with r²SCAN, the best at each charge that the defect held. A relaxation stops, often at its first step in the second functional, once it is predicted to gain under 4 meV more in the first or 8 meV in the second, and that gain is counted. One that runs out of steps may have up to 50 meV left. The size correction (after Kumagai and Oba) uses a static permittivity of 13 to 24 by axis. Of three sites it is on the one that is lowest at a charge of −1, by 0.20 and 0.45 eV in PBEsol. Its other charges were started only there, and on another site its levels may differ.", "As the Fermi level rises through the gap, the defect's charge seems to go from +3 to +2, then −1. (+3/+2) isn't settled, and came out 0.86 eV above the valence-band top and 1.53 eV below the conduction-band bottom. (+2/−1) isn't settled: at a charge of 0, the search for a trapped hole found only one that has at most a quarter of its orbital on any one atom, and whose depth this method can't give. Such a carrier can still be a small polaron that one atom shares with its neighbours. By r²SCAN or r²SCAN+rVV10, with the self-interaction taken out, most that we examined had over two thirds of their orbital on seven atoms. Whatever that state's energy, the charges +1 and −1 cross 1.15 eV above the valence-band top and 1.24 eV below the conduction-band bottom, so the acceptor level is at least that deep. The charge of +2 may not be stable at all, since the state at a charge of 0 may lie lower.", "Counting from the valence-band top, the study from r²SCAN's energies, in the same gap, has (+3/+2) at 0.75 eV; (+2/−1) unsettled at 1.06 eV. Not all of that study's levels are settled.", "At a charge of −1, it has 3 W at 1.98 to 2.29 Å, where N had 3 W at 1.96 to 2.17 Å, and lies 0.3 Å off the site. At a charge of +2, with one unpaired electron and 58% of the atoms' spin on one C and one N, it has 1 N at 1.43 Å and 2 W at 2.01 to 2.12 Å, where N had 3 W at 1.96 to 2.17 Å (of which 1 W is now 2.39 Å away), and lies 0.3 Å off the site, and one N atom has moved 0.9 Å towards the defect's site. At a charge of +3, it has 1 N at 1.33 Å and 1 W at 2.03 Å, where N had 3 W at 1.96 to 2.17 Å (of which 2 W are now 2.17 to 2.52 Å away), and lies 0.4 Å off the site, and one N atom has moved 1.1 Å towards the defect's site.", "At a charge of +3, HSE06 leaves a force of 0.9 eV/Å, net of any in the perfect cell, on an atom, so that state might gain up to some tenths of an eV by relaxing.", "These further numbers aren't settled. By HSE06's own states, at +3, +2, +1 and −1, (+2/−1) lies 1.19 eV below the conduction-band bottom.", "The remaining notes are on the crystal's structure and ground state.", "The crystal lies 36 meV per atom above another structure of this formula, one from our own calculations in space group Pnma."], "on_the_method": {"known_error": "Only two deep acceptors' levels were checked, which were 0.06 and 0.13 eV deeper than measured."}}, "run_times": {"this_property": ["Our DFT code, r²SCAN single point (10 atoms, 60 k-points): 7 s on 4 vCPUs (AMD EPYC).", "Our DFT code, HSE06 single point with band energies (10 atoms, 60 k-points, bands at 1 k-point): 62 s on 16 vCPUs (AMD EPYC).", "Our DFT code, r²SCAN single point with band energies (10 atoms, 120 k-points, bands at 4 k-points): 9 s on 4 vCPUs (AMD EPYC).", "Our DFT code, r²SCAN DFPT Γ-point phonons, permittivity and Born charges with their ground state (10 atoms, 96 k-points, further k-points of its own for the field's response): 36 s on 16 vCPUs (AMD EPYC).", "pydefect, finite-size charge corrections, 28 runs: 2 to 4 s each on 4 vCPUs, summing to 80 s.", "Its runs, timed or not, include those on the perfect crystal, and the semilocal search for the defect's structures."]}}